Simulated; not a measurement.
{"formula": "SrCa2Au2", "space_group": "P4/mbm", "property": "Mössbauer parameters", "of": {"nucleus": "197Au"}, "method": {"name": "r²SCAN", "program": "dft", "known_error": "Those of linear gold(I) were 11 to 38% too small, and those of square-planar gold(III) up to 1.9 mm/s off, most of all where the measured one is near zero."}, "notes": ["Spin–orbit coupling is left out, which can move the gradients at and beside Au. In our tests it moved some heavy elements' by next to nothing, and Bi's in Bi₂Se₃ by over half.", "The line was fitted to shifts from −1.47 to +2.45 mm/s, so one outside that range may be further off."], "structure": {"cell": {"a": 8.164, "c": 4.293}, "sites": [["Sr", "2a", 0, 0, 0], ["Ca", "4h", 0.1556, 0.6556, 0.5], ["Au", "4g", 0.369, 0.869, 0]], "relaxed_in": "r²SCAN", "starting_structure": "a calculated one from the Alexandria database"}, "values": {"sites": {"Au": {"isomer_shift_mm_per_s": null, "quadrupole_splitting_mm_per_s": 1.72, "Vzz_1e21_V_per_m2": 15.4, "asymmetry": 0.58, "Vzz_axis": "at right angles to c"}}}, "ground_state": {"method": "r²SCAN", "program": "dft", "energy_above_hull_meV_per_atom": 54, "magnetic_order": "none"}, "notes_on_the_results": {"notes": ["The parameters are for atoms at rest. Velocities are for the γ ray of 77.3 keV. The splitting has the sign of eQVzz, for the ground level's tabulated quadrupole moment Q of +547 mb (Stone, IAEA, INDC(NDS)-0833, 2021).", "At Au the isomer shift comes out as +6.70 mm/s.", "By Löwdin's projections in the DFT code, Au's d orbitals hold 9.70 electrons, and dxy + dx²−y² − (dxz + dyz)/2 − dz² is +0.01, with z along the axis of Vzz. These counts move charge from anions to cations, so they compare only between sites with like neighbours, and to about 0.03 electron. A positive imbalance makes Vzz more positive, but uneven p orbitals, which aren't counted, often outweigh it.", "The isomer shift is against a source in Pt, from the density at the nucleus by a straight line that is fitted to the measured shifts of 12 sites. It misses those by nearly a fifth of their range, so the shift isn't given as a value."]}, "run_times": {"this_property": ["r²SCAN single point with electric field gradients (10 atoms, 1,300 k-points): 2.5 min on 4 vCPUs (Intel Xeon).", "r²SCAN single point with electric field gradients on a coarser k-mesh as a check (10 atoms, 648 k-points): 49 s on 4 vCPUs (Intel Xeon).", "r²SCAN single point (10 atoms, 300 k-points): 26 s on 4 vCPUs (AMD EPYC).", "Together these used 15 vCPU-minutes."]}}